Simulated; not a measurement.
{"fragment": "CH3CHCHC(CH3)O", "formula": "C5H8O", "face": "RuAl(100)", "about": "Part of a network of reactions for the thermal atomic layer deposition of RuAl on itself. The slab was cut from the crystal at rev-vdW-DF2's lattice (a = 2.993 Å), and is 8.8 Å thick, with its lowest 57% of atoms held and Al outermost. In rev-vdW-DF2 it had the lowest surface energy of 8 endings of 5 low-index faces that aren't polar, each in its smallest cell, at chemical potentials midway between those of the film's equilibria with its two neighbouring solids. In rev-vdW-DF2's tests of this slab with Cl, CO and an adatom, a finer k-mesh than the energies' moved an energy of adsorption by up to 0.02 eV (0.9%), a wider cell (where the site was the same) by 0.02 eV (0.9%), and more held layers by 0.02 eV (1.2%), where the percentages are of those energies' mean size.", "method": "Plane-wave PAW DFT. rev-vdW-DF2 made the structures and vibrations, from starts that learned potentials proposed, and r²SCAN+rVV10, optB88-vdW and RPBE are single points on those structures. optB88-vdW is close kin to rev-vdW-DF2, so their agreement shows little, and RPBE has no dispersion, so it binds large fragments too weakly. A star marks what is adsorbed. Each fragment is alone in its cell on a clean face, where a film that grows is crowded and rough. Energies are electronic, with no zero-point energy unless they say so. The slab is Al48Ru36, with its lowest 48 atoms held, in a cell of 1.07 nm² by 25 Å, with a dipole correction. Its k-mesh is 2×2 shifted for structures and 3×3 for energies, which are extrapolated from a Gaussian smearing of 0.2 eV. Each energy had a search for lower electronic states. rev-vdW-DF2's also tested for a magnet, and the other methods have spin only where it found one. Free molecules and solids were relaxed in rev-vdW-DF2 too, in cells and meshes of their own, and each method has one cutoff for them and the slab. Atoms count as bonded within 1.22 times the sum of their covalent radii plus 0.1 Å, and hollows of different stacking aren't told apart. Wavenumbers are with the slab held still, so by the reduced mass the stretch of a bond to one of its atoms is too low, by up to about half where that atom is much the lighter.", "search": "The learned potential PET-MAD relaxed 112 starts, which were made by docking it at random sites. It then tried 96 changes to the lowest. Another learned potential relaxed 144 more starts. DFT relaxed 5 of the proposed structures.", "known_errors": ["Against 9 binding energies of H, O and small molecules on Ru, Rh and Ir, derived from measurements, the mean absolute error was 0.33 eV (29% of the mean size) in rev-vdW-DF2, 0.49 (43%) in r²SCAN+rVV10, 0.33 (29%) in optB88-vdW and 0.29 (25%) in RPBE. In rev-vdW-DF2, all of them were too strong. RPBE's error is mostly that of NH₃ and two alkanes, which it binds too weakly or not at all. In rev-vdW-DF2, 7 differences between them of over 0.2 eV (0.61 on average) were 25% off, and 100% had the right sign. So rev-vdW-DF2 missed our pass mark (0.2 eV and 25%, with differences under 50% off and 85% right in sign). Trends between faces are barely tested. No measured case had a halogen, a precursor or a large ligand, or was on Mo or a compound.", "A random 75 early fragments were searched again, about three times as hard and from another seed. In rev-vdW-DF2 that found a state over 0.1 eV lower (3% of a mean formation energy) in 6 of them, by at most 0.8 eV. The larger ones among them had had about 50 to 65 starts on PET-MAD, where later ones have 112."], "adsorption_energy_eV": {"reaction": "CH3CHCHC(CH3)O(g) → CH3CHCHC(CH3)O*", "rev-vdW-DF2": -2.71, "r²SCAN+rVV10": -2.69, "optB88-vdW": -2.83, "RPBE": -1.6, "range": "1.23 eV, 50% of their mean size (0.14 eV without RPBE)", "signs": "agree"}, "formation_energy_eV": {"reaction": "5 CH4(g) + H2O(g) → CH3CHCHC(CH3)O* + 7 H2(g)", "rev-vdW-DF2": 2.69, "r²SCAN+rVV10": 3.39, "optB88-vdW": 2.48, "RPBE": 4.36, "range": "1.88 eV, 58% of their mean size (0.91 eV without RPBE)", "signs": "agree"}, "desorption": {"about": "Whole, by detailed balance with an ideal gas, assuming that every collision sticks with no barrier, on 15 sites a nm². It may react sooner. The adsorbate's atoms vibrate harmonically on a rigid slab, with imaginary modes and those under 50 cm⁻¹ raised to that, which understates the entropy of what is loosely bound.", "°C": [200, 300, 400], "rev-vdW-DF2_zero_point_change_on_adsorbing_eV": 0.02, "free_energy_of_adsorption_at_10_Pa_eV": {"rev-vdW-DF2": [-1.25, -0.95, -0.65], "r²SCAN+rVV10": [-1.24, -0.94, -0.64], "optB88-vdW": [-1.37, -1.07, -0.77], "RPBE": [-0.14, 0.16, 0.46]}, "log10_rate_constant_per_s": {"rev-vdW-DF2": [-9.4, -4.4, -1.0], "r²SCAN+rVV10": [-9.2, -4.3, -0.9], "optB88-vdW": [-10.7, -5.5, -1.9], "RPBE": [2.4, 5.3, 7.3], "range": [13.1, 10.8, 9.2], "range_without_RPBE": [1.5, 1.2, 1.0]}}, "in_rev-vdW-DF2": {"bonded": "C to 1 Al (×2); O to 1 Al", "bonds_to_the_slab_Å": {"C5–Al(s)": [2.06], "C7–Al(s)": [2.46], "O14–Al(s)": [1.83]}, "own_bonds_Å": {"C1–C5": 1.53, "C5–C7": 1.5, "C7–C9": 1.39, "C9–C10": 1.51, "C9–O14": 1.33}, "bader_charge_e": -1.64, "bader_charges_e": {"C1": 0.03, "C5": -0.52, "C7": -0.26, "C9": 0.55, "C10": 0.01, "O14": -1.35}, "work_function_eV": {"clean": 3.36, "with_it": 3.6}, "largest_move_of_a_slab_atom_Å": 0.23, "wavenumbers_cm-1": "64 85 96 151 180 189 205 232 263 349 369 446 469 564 592 819 860 890 919 981 992 1035 1066 1099 1184 1241 1333 1339 1349 1408 1419 1420 1443 1515 2863 2881 2904 2927 2962 2969 3008 3020", "poses_and_their_eV_above_it_on_the_structures_mesh": [["C to 1 Al (×2); O to 1 Al", 0.0], ["C to 1 Al (×2); O to 1 Al", 0.03], ["C to 1 Al; O to 1 Al", 0.29], ["C to 1 Al; O to 1 Al", 0.34]], "structure_Å": "C1 0.00 0.00 3.13; H2 0.29 0.00 4.19; H3 -0.35 -1.02 2.88; H4 -0.87 0.67 3.02; C5 1.14 0.42 2.19; H6 1.44 1.46 2.41; C7 2.34 -0.46 2.39; H8 2.13 -1.44 2.84; C9 3.68 -0.10 2.41; C10 4.70 -0.99 3.06; H11 5.02 -0.52 4.01; H12 5.61 -1.08 2.44; H13 4.31 -1.99 3.29; O14 4.14 1.08 1.98; Al(s) 0.56 0.48 0.22; Al(s) 2.94 -1.16 0.11; Al(s) 4.55 1.31 0.21"}, "run_times": ["a search for a fragment's poses with the learned potential PET-MAD (98 atoms): 734 s on 16 vCPUs (AMD EPYC).", "relaxations with a learned potential, and not DFT (98 atoms): 36 s on one shared H100.", "rev-vdW-DF2 relaxation of a slab, 6 runs (84 to 98 atoms): 28 to 227 s each on 16 vCPUs (AMD EPYC, Intel Xeon).", "rev-vdW-DF2 single point on a slab, with a search for lower electronic states, 3 runs (84 to 98 atoms): 19 to 342 s each on 16 vCPUs (AMD EPYC).", "r²SCAN+rVV10 single point on a slab, with a search for lower electronic states, 2 runs (84 to 98 atoms): 89 to 153 s each on 16 vCPUs (AMD EPYC).", "optB88-vdW single point on a slab, with a search for lower electronic states, 2 runs (84 to 98 atoms): 42 to 72 s each on 16 vCPUs (AMD EPYC).", "RPBE single point on a slab, with a search for lower electronic states, 2 runs (84 to 98 atoms): 21 to 50 s each on 16 vCPUs (AMD EPYC).", "rev-vdW-DF2 force constants of an adsorbate by finite differences in the DFT code, 3 runs (98 atoms): 457 to 622 s each on 16 vCPUs (AMD EPYC)."]}